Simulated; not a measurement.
{"series": "Wet etching by H₃PO₄, with 3 further water molecules: Ge(SiH₃)–SiH₃, with H or OH on the centre", "what_changes": "the number of OH groups on the centre", "about": "These values are gathered from the members' own records, and the series may have further members that aren't given here. A pair of members is compared in the methods that have both. The methods disagree on it if two put it in opposite orders, each by more than any stated margin, and it's otherwise too close to tell if one is within that margin. Signs are counted likewise. A percentage is null where the mean size is within the margin. Agreement between methods doesn't show that they're right.", "quantities": [{"quantity": "the free-energy barrier at 25 °C, in kJ/mol, as the largest rise from the separate reactants, their complex or an intermediate", "methods_and_checks": ["Each cluster is a free molecule, whose name gives the bond that breaks after a dash, or as atoms 1 and 2 of its SMILES, and one step's rate isn't a film's etch rate. The functionals' values are def2-TZVPD single points by PySCF 2.15.1, in SMD water unless another continuum is named, on B3LYP-D4's structures, which a learned potential proposed, and with B3LYP-D4's vibrations. Any CCSD(T) is Psi4 1.11's DLPNO, with MP2's correction to the basis limit and ωB97M-V's solvation. The separate reactants are the cluster alone, and the etchant with its waters, each at 1 mol/L but for water, which is pure. Every method's barrier is along the path whose top is the lowest found by ωB97M-V, though it may start from a minimum beside that path, and every method's highest free energy is on that same path, which needn't be the lowest by the other methods. These calculations missed their check against measurements. ωB97M-V's barriers are 13 kJ/mol (17%) off on average for molecules in water, and order 49 of 53 clearly different pairs rightly, but its differences are about as far off as the measured ones are large. Against films' etch rates it's 27 kJ/mol (30%) off for Si, Ge and their compounds, and 44 (54%) too low for metals' oxides. It orders only 24 of 35 clear pairs of films rightly, and wrongly makes nitride faster than silica in dilute HF, and Ge slower than Si in H₂O₂."], "members": [{"member": "GeH₂(SiH₃)–SiH₃", "note": "Direct.", "ωB97M-V": 186.0, "PBE0-D3(BJ)": 179.5, "r²SCAN-D4": 175.5, "LC-ωPBE-D3(BJ)": 191.2, "ωB97M-V in C-PCM": 193.9}, {"member": "Ge(SiH₃)(OH)₂–SiH₃", "note": "Direct.", "ωB97M-V": 158.8, "PBE0-D3(BJ)": 149.5, "r²SCAN-D4": 146.5, "LC-ωPBE-D3(BJ)": 169.0, "ωB97M-V in C-PCM": 167.2}], "agreement": {"margin": 4.0, "all methods": {"on_each_member's_sign": {"agree": 2, "disagree": 0}, "on_each_pair's_order": {"agree": 1, "disagree": 0}}, "PBE0-D3(BJ) against ωB97M-V": {"on_each_member's_sign": {"agree": 2, "disagree": 0}, "on_each_pair's_order": {"agree": 1, "disagree": 0}, "mean_difference": -7.9, "mean_absolute_difference_as_percent_of_the_mean_size": 4.6, "mean_absolute_difference_in_changes_between_members_as_percent_of_their_mean_size": 10.3}, "r²SCAN-D4 against ωB97M-V": {"on_each_member's_sign": {"agree": 2, "disagree": 0}, "on_each_pair's_order": {"agree": 1, "disagree": 0}, "mean_difference": -11.4, "mean_absolute_difference_as_percent_of_the_mean_size": 6.6, "mean_absolute_difference_in_changes_between_members_as_percent_of_their_mean_size": 6.6}, "LC-ωPBE-D3(BJ) against ωB97M-V": {"on_each_member's_sign": {"agree": 2, "disagree": 0}, "on_each_pair's_order": {"agree": 1, "disagree": 0}, "mean_difference": 7.7, "mean_absolute_difference_as_percent_of_the_mean_size": 4.5, "mean_absolute_difference_in_changes_between_members_as_percent_of_their_mean_size": 18.4}, "ωB97M-V in C-PCM against ωB97M-V": {"on_each_member's_sign": {"agree": 2, "disagree": 0}, "on_each_pair's_order": {"agree": 1, "disagree": 0}, "mean_difference": 8.15, "mean_absolute_difference_as_percent_of_the_mean_size": 4.7, "mean_absolute_difference_in_changes_between_members_as_percent_of_their_mean_size": 1.8}}}, {"quantity": "the path's highest free energy above the separate reactants at 25 °C, in kJ/mol", "methods_and_checks": ["Each cluster is a free molecule, whose name gives the bond that breaks after a dash, or as atoms 1 and 2 of its SMILES, and one step's rate isn't a film's etch rate. The functionals' values are def2-TZVPD single points by PySCF 2.15.1, in SMD water unless another continuum is named, on B3LYP-D4's structures, which a learned potential proposed, and with B3LYP-D4's vibrations. Any CCSD(T) is Psi4 1.11's DLPNO, with MP2's correction to the basis limit and ωB97M-V's solvation. The separate reactants are the cluster alone, and the etchant with its waters, each at 1 mol/L but for water, which is pure. Every method's barrier is along the path whose top is the lowest found by ωB97M-V, though it may start from a minimum beside that path, and every method's highest free energy is on that same path, which needn't be the lowest by the other methods. These calculations missed their check against measurements. ωB97M-V's barriers are 13 kJ/mol (17%) off on average for molecules in water, and order 49 of 53 clearly different pairs rightly, but its differences are about as far off as the measured ones are large. Against films' etch rates it's 27 kJ/mol (30%) off for Si, Ge and their compounds, and 44 (54%) too low for metals' oxides. It orders only 24 of 35 clear pairs of films rightly, and wrongly makes nitride faster than silica in dilute HF, and Ge slower than Si in H₂O₂."], "members": [{"member": "GeH₂(SiH₃)–SiH₃", "ωB97M-V": 186.0, "PBE0-D3(BJ)": 179.5, "r²SCAN-D4": 175.5, "LC-ωPBE-D3(BJ)": 191.2, "ωB97M-V in C-PCM": 193.9}, {"member": "Ge(SiH₃)(OH)₂–SiH₃", "ωB97M-V": 158.8, "PBE0-D3(BJ)": 149.5, "r²SCAN-D4": 146.5, "LC-ωPBE-D3(BJ)": 169.0, "ωB97M-V in C-PCM": 167.2}], "agreement": {"margin": 4.0, "all methods": {"on_each_member's_sign": {"agree": 2, "disagree": 0}, "on_each_pair's_order": {"agree": 1, "disagree": 0}}, "PBE0-D3(BJ) against ωB97M-V": {"on_each_member's_sign": {"agree": 2, "disagree": 0}, "on_each_pair's_order": {"agree": 1, "disagree": 0}, "mean_difference": -7.9, "mean_absolute_difference_as_percent_of_the_mean_size": 4.6, "mean_absolute_difference_in_changes_between_members_as_percent_of_their_mean_size": 10.3}, "r²SCAN-D4 against ωB97M-V": {"on_each_member's_sign": {"agree": 2, "disagree": 0}, "on_each_pair's_order": {"agree": 1, "disagree": 0}, "mean_difference": -11.4, "mean_absolute_difference_as_percent_of_the_mean_size": 6.6, "mean_absolute_difference_in_changes_between_members_as_percent_of_their_mean_size": 6.6}, "LC-ωPBE-D3(BJ) against ωB97M-V": {"on_each_member's_sign": {"agree": 2, "disagree": 0}, "on_each_pair's_order": {"agree": 1, "disagree": 0}, "mean_difference": 7.7, "mean_absolute_difference_as_percent_of_the_mean_size": 4.5, "mean_absolute_difference_in_changes_between_members_as_percent_of_their_mean_size": 18.4}, "ωB97M-V in C-PCM against ωB97M-V": {"on_each_member's_sign": {"agree": 2, "disagree": 0}, "on_each_pair's_order": {"agree": 1, "disagree": 0}, "mean_difference": 8.15, "mean_absolute_difference_as_percent_of_the_mean_size": 4.7, "mean_absolute_difference_in_changes_between_members_as_percent_of_their_mean_size": 1.8}}}, {"quantity": "the free energy of the whole reaction with the neutral reagent, between separate molecules with no explicit water at 25 °C, in kJ/mol", "methods_and_checks": ["Each cluster is a free molecule, whose name gives the bond that breaks after a dash, or as atoms 1 and 2 of its SMILES, and one step's rate isn't a film's etch rate. The functionals' values are def2-TZVPD single points by PySCF 2.15.1, in SMD water unless another continuum is named, on B3LYP-D4's structures, which a learned potential proposed, and with B3LYP-D4's vibrations. Any CCSD(T) is Psi4 1.11's DLPNO, with MP2's correction to the basis limit and ωB97M-V's solvation. The separate reactants are the cluster alone, and the etchant with its waters, each at 1 mol/L but for water, which is pure.", "Against eight measured equilibria, ωB97M-V's net reactions are 28 kJ/mol (109%) too favourable for the four in which HF replaces a borate's OH, and 6 (47%) off on average for the rest."], "members": [{"member": "GeH₂(SiH₃)–SiH₃", "ωB97M-V": -17.7, "PBE0-D3(BJ)": -0.7, "r²SCAN-D4": -8.5, "LC-ωPBE-D3(BJ)": -10.1, "CCSD(T)": -10.5, "ωB97M-V in C-PCM": -14.7}, {"member": "Ge(SiH₃)(OH)₂–SiH₃", "ωB97M-V": -51.5, "PBE0-D3(BJ)": -36.5, "r²SCAN-D4": -46.9, "LC-ωPBE-D3(BJ)": -43.4, "CCSD(T)": -46.5, "ωB97M-V in C-PCM": -52.2}], "agreement": {"margin": 4.0, "all methods": {"on_each_member's_sign": {"agree": 1, "disagree": 0, "too_close_to_tell": 1}, "on_each_pair's_order": {"agree": 1, "disagree": 0}}, "PBE0-D3(BJ) against ωB97M-V": {"on_each_member's_sign": {"agree": 1, "disagree": 0, "too_close_to_tell": 1}, "on_each_pair's_order": {"agree": 1, "disagree": 0}, "mean_difference": 16.0, "mean_absolute_difference_as_percent_of_the_mean_size": 46.2, "mean_absolute_difference_in_changes_between_members_as_percent_of_their_mean_size": 5.9}, "r²SCAN-D4 against ωB97M-V": {"on_each_member's_sign": {"agree": 2, "disagree": 0}, "on_each_pair's_order": {"agree": 1, "disagree": 0}, "mean_difference": 6.9, "mean_absolute_difference_as_percent_of_the_mean_size": 19.9, "mean_absolute_difference_in_changes_between_members_as_percent_of_their_mean_size": 13.6}, "LC-ωPBE-D3(BJ) against ωB97M-V": {"on_each_member's_sign": {"agree": 2, "disagree": 0}, "on_each_pair's_order": {"agree": 1, "disagree": 0}, "mean_difference": 7.85, "mean_absolute_difference_as_percent_of_the_mean_size": 22.7, "mean_absolute_difference_in_changes_between_members_as_percent_of_their_mean_size": 1.5}, "CCSD(T) against ωB97M-V": {"on_each_member's_sign": {"agree": 2, "disagree": 0}, "on_each_pair's_order": {"agree": 1, "disagree": 0}, "mean_difference": 6.1, "mean_absolute_difference_as_percent_of_the_mean_size": 17.6, "mean_absolute_difference_in_changes_between_members_as_percent_of_their_mean_size": 6.5}, "ωB97M-V in C-PCM against ωB97M-V": {"on_each_member's_sign": {"agree": 2, "disagree": 0}, "on_each_pair's_order": {"agree": 1, "disagree": 0}, "mean_difference": 1.15, "mean_absolute_difference_as_percent_of_the_mean_size": 5.3, "mean_absolute_difference_in_changes_between_members_as_percent_of_their_mean_size": 10.9}}}]}